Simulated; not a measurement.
{"formula": "Cu2CrSiS4", "space_group": "I-42m", "property": "effective masses", "method": {"name": "r²SCAN without spin–orbit coupling or phonons, as the bare bands' conductivity masses, averaged over each edge's carriers at 300 K", "program": "The DFT code and BoltzTraP2 26.3.1", "known_error": "We have no test on magnets, whose masses depend strongly on the functional."}, "notes": ["A carrier's mass is the harmonic mean over directions.", "The distance to the next band is the least at one k-point, among the states within 0.1 eV of the edge.", "The masses are averaged over magnetic domains.", "The moments are held in their order, which a real crystal may have lost at 300 K. Another order, even of nearly the same energy, can halve or double a heavy mass.", "The remaining notes are on the crystal's structure and ground state.", "r²SCAN can choose the wrong magnetic order, or give one to a crystal that really has none."], "caution": "Some of these results are doubtful; see the notes after them.", "structure": {"cell": {"a": 5.429, "c": 9.885}, "sites": [["Cu", "4d", 0, 0.5, 0.25], ["Cr", "2a", 0, 0, 0], ["Si", "2b", 0, 0, 0.5], ["S", "8i", 0.2285, 0.2285, 0.377]], "relaxed_in": "r²SCAN", "starting_structure": "a calculated one from the Alexandria database"}, "values": {"electron_mass_mₑ": 1.2, "electron_masses_by_direction_mₑ": {"in the ab plane": 1.1, "along c": 1.8}, "electron_density_of_states_mass_mₑ": 2.1, "effective_density_of_conduction_states_at_300_K_per_cm3": 7.5e+19, "distance_to_the_next_conduction_band_of_its_spin_eV": 1.49, "hole_mass_mₑ": 0.69, "hole_masses_by_direction_mₑ": {"in the ab plane": 0.6, "along c": 1.0}, "hole_density_of_states_mass_mₑ": 0.9, "effective_density_of_valence_states_at_300_K_per_cm3": 2.1e+19, "distance_to_the_next_valence_band_of_its_spin_eV": 0.01}, "ground_state": {"method": "r²SCAN", "program": "dft", "energy_above_hull_meV_per_atom": 63, "magnetic_order": "antiferromagnetic"}, "notes_on_the_results": {"notes": ["The gap of these bands, 0.24 eV, is well under HSE06's, 1.48, but HSE06 can overstate the gaps of such compounds, so either may be the nearer.", "The real crystal may be a metal, without these band edges.", "The magnetic cell is twice as large as the crystal's primitive cell. That folds the bands, so the next band can be the same one, brought from another wavevector.", "The remaining notes are on the crystal's structure and ground state.", "Calculated moments can open a gap as narrow as this crystal's in one that is really a metal, as r²SCAN's do in TaSe₂, though a real gap may also be wider."]}, "run_times": {"this_property": ["r²SCAN single point with band energies, 6 runs (16 atoms, 300 k-points, spin-polarised): from 37 s (bands at 42 k-points) to 2.0 min (bands at 320 k-points) on 16 vCPUs (AMD EPYC), summing to 8.5 min.", "BoltzTraP2, band interpolation and Boltzmann transport (16 atoms, 8 bands, 651 irreducible k-points): 20 s on 4 vCPUs (AMD EPYC).", "Together these used 2.3 vCPU-hours."]}}